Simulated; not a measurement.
{"series": "dissociative adsorption, as the face changes (reaction: Ga(CH₃)₃(g) → Ga(CH₃)₂* + CH₃*; crystal: InP; cover of the other sites: none)", "what_changes": "the face", "about": "These values are gathered from the members' own records, and the series may have further members that aren't given here. A pair of members is compared in the methods that have both. The methods disagree on it if two put it in opposite orders, each by more than any stated margin, and it's otherwise too close to tell if one is within that margin. Signs are counted likewise. A percentage is null where the mean size is within the margin. Agreement between methods doesn't show that they're right.", "quantities": [{"quantity": "the adsorption energy, in eV", "methods_and_checks": ["Plane-wave PAW DFT on slabs in the DFT code, with no zero-point terms. A learned potential proposed the structures, r²SCAN+rVV10 converged them, and any other method is a single point on those. This sort of step missed our check against measurements. Against 3 measured activation energies of hydrides' and HCl's sticking on Si(001) and Ge(001), with zero-point terms added and the lowest of our mechanisms for each, r²SCAN+rVV10 was off by 0.33 eV on average (98% of their mean size), and too low in each. On the same structures the error was 0.26 eV (77%) in HSE06-D3(BJ), 0.21 eV (62%) in rev-vdW-DF2, 0.19 eV (57%) in RPBE. An apparent activation energy of sticking is only a rough measure of the saddle's energy from the gas. RPBE has no dispersion term, so can put a state that dispersion binds, as it does a large adsorbed molecule, far too high. The methods' agreement is therefore also counted without it."], "members": [{"member": "(001)-2×4 with mixed dimers, at the two atoms of one dimer (bare In and bare P)", "r²SCAN+rVV10": -0.86, "HSE06-D3(BJ)": -1.01, "rev-vdW-DF2": -0.71, "RPBE": -0.09, "ωB97M-V": -0.85}, {"member": "(111)A-2×2, at two bonded surface atoms (bare In and bare P)", "r²SCAN+rVV10": -0.83, "HSE06-D3(BJ)": -0.95, "rev-vdW-DF2": -0.62, "RPBE": 0.21, "ωB97M-V": -0.85}], "agreement": {"margin": 0.03, "all methods but RPBE": {"on_each_member's_sign": {"agree": 2, "disagree": 0}, "on_each_pair's_order": {"agree": 0, "disagree": 0, "too_close_to_tell": 1}}, "all methods": {"on_each_member's_sign": {"agree": 1, "disagree": 1}, "on_each_pair's_order": {"agree": 0, "disagree": 0, "too_close_to_tell": 1}}, "HSE06-D3(BJ) against r²SCAN+rVV10": {"on_each_member's_sign": {"agree": 2, "disagree": 0}, "on_each_pair's_order": {"agree": 0, "disagree": 0, "too_close_to_tell": 1}, "mean_difference": -0.135, "mean_absolute_difference_as_percent_of_the_mean_size": 16.0, "mean_absolute_difference_in_changes_between_members_as_percent_of_their_mean_size": 100.0}, "rev-vdW-DF2 against r²SCAN+rVV10": {"on_each_member's_sign": {"agree": 2, "disagree": 0}, "on_each_pair's_order": {"agree": 0, "disagree": 0, "too_close_to_tell": 1}, "mean_difference": 0.18, "mean_absolute_difference_as_percent_of_the_mean_size": 21.3, "mean_absolute_difference_in_changes_between_members_as_percent_of_their_mean_size": 200.0}, "ωB97M-V against r²SCAN+rVV10": {"on_each_member's_sign": {"agree": 2, "disagree": 0}, "on_each_pair's_order": {"agree": 0, "disagree": 0, "too_close_to_tell": 1}, "mean_difference": -0.005, "mean_absolute_difference_as_percent_of_the_mean_size": 1.8, "mean_absolute_difference_in_changes_between_members_as_percent_of_their_mean_size": 100.0}, "RPBE against r²SCAN+rVV10": {"on_each_member's_sign": {"agree": 1, "disagree": 1}, "on_each_pair's_order": {"agree": 0, "disagree": 0, "too_close_to_tell": 1}, "mean_difference": 0.905, "mean_absolute_difference_as_percent_of_the_mean_size": 107.1, "mean_absolute_difference_in_changes_between_members_as_percent_of_their_mean_size": 900.0}}}, {"quantity": "the reaction energy, in eV", "methods_and_checks": ["Plane-wave PAW DFT on slabs in the DFT code, with no zero-point terms. A learned potential proposed the structures, r²SCAN+rVV10 converged them, and any other method is a single point on those. This sort of step missed our check against measurements. Against 3 measured activation energies of hydrides' and HCl's sticking on Si(001) and Ge(001), with zero-point terms added and the lowest of our mechanisms for each, r²SCAN+rVV10 was off by 0.33 eV on average (98% of their mean size), and too low in each. On the same structures the error was 0.26 eV (77%) in HSE06-D3(BJ), 0.21 eV (62%) in rev-vdW-DF2, 0.19 eV (57%) in RPBE. An apparent activation energy of sticking is only a rough measure of the saddle's energy from the gas. RPBE has no dispersion term, so can put a state that dispersion binds, as it does a large adsorbed molecule, far too high. The methods' agreement is therefore also counted without it."], "members": [{"member": "(001)-2×4 with mixed dimers, at the two atoms of one dimer (bare In and bare P)", "r²SCAN+rVV10": -1.16, "HSE06-D3(BJ)": -1.32, "rev-vdW-DF2": -1.0, "RPBE": -0.5, "ωB97M-V": -1.18}, {"member": "(111)A-2×2, at two bonded surface atoms (bare In and bare P)", "r²SCAN+rVV10": -1.35, "HSE06-D3(BJ)": -1.53, "rev-vdW-DF2": -1.06, "RPBE": -0.22, "ωB97M-V": -1.29}], "agreement": {"margin": 0.03, "all methods but RPBE": {"on_each_member's_sign": {"agree": 2, "disagree": 0}, "on_each_pair's_order": {"agree": 1, "disagree": 0}}, "all methods": {"on_each_member's_sign": {"agree": 2, "disagree": 0}, "on_each_pair's_order": {"agree": 0, "disagree": 1}}, "HSE06-D3(BJ) against r²SCAN+rVV10": {"on_each_member's_sign": {"agree": 2, "disagree": 0}, "on_each_pair's_order": {"agree": 1, "disagree": 0}, "mean_difference": -0.17, "mean_absolute_difference_as_percent_of_the_mean_size": 13.5, "mean_absolute_difference_in_changes_between_members_as_percent_of_their_mean_size": 10.5}, "rev-vdW-DF2 against r²SCAN+rVV10": {"on_each_member's_sign": {"agree": 2, "disagree": 0}, "on_each_pair's_order": {"agree": 1, "disagree": 0}, "mean_difference": 0.225, "mean_absolute_difference_as_percent_of_the_mean_size": 17.9, "mean_absolute_difference_in_changes_between_members_as_percent_of_their_mean_size": 68.4}, "ωB97M-V against r²SCAN+rVV10": {"on_each_member's_sign": {"agree": 2, "disagree": 0}, "on_each_pair's_order": {"agree": 1, "disagree": 0}, "mean_difference": 0.02, "mean_absolute_difference_as_percent_of_the_mean_size": 3.2, "mean_absolute_difference_in_changes_between_members_as_percent_of_their_mean_size": 42.1}, "RPBE against r²SCAN+rVV10": {"on_each_member's_sign": {"agree": 2, "disagree": 0}, "on_each_pair's_order": {"agree": 0, "disagree": 1}, "mean_difference": 0.895, "mean_absolute_difference_as_percent_of_the_mean_size": 71.3, "mean_absolute_difference_in_changes_between_members_as_percent_of_their_mean_size": 247.4}}}]}